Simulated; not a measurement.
{"formula": "Pr2Ti3O8Cl2", "space_group": "Pbcn", "property": "relaxed structure and formation energy", "method": {"name": "r²SCAN", "program": "our DFT code", "known_error": "On compounds of trivalent lanthanides with 4f in the core in our tests, it missed measured volumes by 1.5% and five formation enthalpies by 0.1 eV per atom on average. Its competing phases and elements may have used any of our builds. Put on one zero, their energies agreed within 0.13 meV per atom in nine of ten, but about one magnetic run in fifty ended in another state."}, "notes": ["A learned potential took the relaxation's first steps, and DFT finished it. No distortion of lower symmetry was looked for, except any that an order of spins or orbitals brings, so the crystal may be unstable against one.", "The hull is built from a list of measured and predicted phases of these elements, in the same method. Most of those were relaxed by a learned potential and then loosely by DFT, which in a few left the potential's cell as it was.", "A label such as Ti1 counts that element's sites, in the structure's order.", "Our list of phases has no other structure of this formula, so none was compared.", "Pr is calculated as trivalent, with its 4f electrons held in the core, so their moment and levels are left out. Its PAW file is pslibrary's, regenerated with an added f projector that was set by agreement with VASP.", "Holding 4f in the core leaves false steps in formation energy from one lanthanide to the next. In our tests against measurement, and relative to La₂O₃, the sesquioxides in plain r²SCAN are bound too weakly by 0.4 eV for each Pr, 0.25 for Nd and 0.1 for Sm, and too strongly by up to 0.1 for Tb to Er and 0.2 for Tm. Gd's and Lu's, with 4f in the valence, are 0.15 and 0.2 too weak on that scale. The steps are smaller in alloys. The energy above the hull mostly cancels these steps. A frozen 4f shell overstates the lanthanides' contraction. In our r²SCAN tests against measured cells, insulators' volumes were typically 2% too large with Pr or Nd and 1 to 2% too small with Dy to Tm, against 0.5% too large with Y, La or Lu. Pr's filled 4f level can really lie above the anions' bands, and narrow the gap greatly. Pr₂O₃'s measured optical gap is 3.9 eV (quoted by Boust et al., arXiv:2110.00400), while in our test HSE06 gave 5.3 with Pr's 4f shell frozen.", "The gap in r²SCAN is usually too narrow, unless a real 4f level lies inside it."], "structure": {"cell": {"a": 14.832, "b": 11.682, "c": 5.051}, "sites": [["Pr", "8d", 0.1613, 0.1377, 0.0218], ["Ti", "4c", 0, 0.5906, 0.25], ["Ti", "8d", 0.1625, 0.4237, 0.1283], ["O", "8d", 0.0766, 0.4552, 0.4377], ["O", "8d", 0.081, 0.3198, 0.9252], ["O", "8d", 0.2202, 0.3, 0.2482], ["O", "8d", 0.237, 0.4693, 0.8291], ["Cl", "8d", 0.0748, 0.1039, 0.5169]], "relaxed_in": "r²SCAN", "before_relaxation": {"source": "a calculated one from the Materials Project", "space_group": "Pbcn", "cell": {"a": 14.838, "b": 11.678, "c": 5.05}, "sites": [["Pr", "8d", 0.1615, 0.1375, 0.0221], ["Ti", "4c", 0, 0.5906, 0.25], ["Ti", "8d", 0.1624, 0.4232, 0.1274], ["O", "8d", 0.0764, 0.4552, 0.4373], ["O", "8d", 0.0812, 0.319, 0.9257], ["O", "8d", 0.2206, 0.2993, 0.2488], ["O", "8d", 0.237, 0.4692, 0.8285], ["Cl", "8d", 0.0753, 0.1035, 0.5173]]}}, "values": {"formation_energy_eV_per_atom": -3.352, "energy_above_hull_meV_per_atom": 0, "band_gap_eV": 3.53, "gap_is_direct": true, "least_direct_gap_eV": 3.53, "density_g_per_cm3": 4.74, "volume_Å3_per_atom": 14.58, "magnetic_order_without_4f_moments": "none", "dimensions_of_bonding": 3, "is_polar": false, "nearest_neighbours_Å": {"Ti–O": 1.78, "Pr–O": 2.35, "Pr–Cl": 2.84}, "neighbours": {"Pr": "5 O at 2.35 to 2.66 Å, 4 Cl (3 at 2.84 to 3.10 and 1 at 3.53 Å) and 2 Ti at 3.36 and 3.38 Å", "Ti1 and Ti2": "6 O at 1.78 to 2.17 Å [TiO₆ octahedron, uneven bonds, angles 76 to 110°]", "O1": "4 Ti at 2.02 to 2.17 Å", "O2": "2 Ti at 1.82 and 2.00 Å (107° apart) and 1 Pr at 2.49 Å", "O3": "1 Ti at 1.78 Å and 2 Pr at 2.35 and 2.38 Å", "O4": "2 Ti at 1.95 Å (105° apart) and 2 Pr at 2.50 and 2.66 Å", "Cl": "4 Pr (3 at 2.84 to 3.10 and 1 at 3.53 Å)"}, "shortest_distances_of_other_pairs_Å": {"Ti–Ti": 3.08}, "lowest_mixture_of_other_formulas": [{"formula": "TiO2", "space_group": "I4_1/amd", "share_of_atoms": 0.6, "formation_energy_eV_per_atom": -3.326, "structure_is_from": "the Materials Project"}, {"formula": "PrOCl", "space_group": "P4/nmm", "share_of_atoms": 0.4, "formation_energy_eV_per_atom": -3.365, "structure_is_from": "the Materials Project"}], "energy_above_that_mixture_meV_per_atom": -10}, "notes_on_the_results": {"notes": ["Through its 5 O and 4 Cl, Pr shares faces with 2 Pr, edges with 3 Pr and 3 Ti, and corners with 4 Pr and 2 Ti. Through its 6 O, Ti1 shares edges with 6 Ti, and corners with 2 Pr and 2 Ti (Ti–O–Ti 154°). Through its 6 O, Ti2 shares edges with 3 Pr and 4 Ti, and corners with 1 Pr and 1 Ti (Ti–O–Ti 154°).", "The formation energy is relative to double hcp Pr, ω-Ti (lower in r²SCAN than its usual form), O₂ molecules and Cl₂ molecules.", "The TiO₂ in the mixture lies 14 meV per atom below its usual form, which is in space group P4_2/mnm (COD 9001681).", "The relaxed crystal is itself among the listed phases, one from the Materials Project, and the Materials Project or the COD lists a sample in its space group.", "No moments survive from a start with parallel spins.", "The band gap is direct, at Γ. The conduction bands are as low at the zone-boundary point k = (0.5, 0.5, 0), to within 0.01 eV. Here k is in the reciprocal axes of the conventional cell."]}, "run_times": {"relaxation_and_ground_state": ["The learned potential PET-OMat, first guess at the structure, which DFT may not use (60 atoms): 14 s on 4 vCPUs (Intel Xeon).", "Our DFT code, r²SCAN single point, 2 runs (60 atoms): 1.7 min (12 k-points, spin-polarised) and 2.3 min (60 k-points) on 4 vCPUs (Intel Xeon).", "Our DFT code, r²SCAN relaxation (60 atoms, 12 k-points, 7 steps): 1.7 min on 4 vCPUs (Intel Xeon Platinum 8259CL).", "Our DFT code, r²SCAN single point with band energies (60 atoms, 12 k-points, bands at 57 k-points): 90 s on 16 vCPUs (Intel Xeon).", "Our DFT code, r²SCAN single point with band energies (60 atoms, 12 k-points, bands at 26 k-points): 4 s on one H100 GPU.", "Together these used 48 vCPU-minutes and 4 s of an H100."]}}